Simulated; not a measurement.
{"step": "Ru(dmpd)2* + O* → Ru(dmpd)* + CH3C(CH2)CHC(CH2)(CH3)O*", "abbreviations": {"dmpd": "2,4-dimethylpentadienyl, C7H11"}, "face": "Ru(10-15)", "about": "Part of a network of reactions for the thermal atomic layer deposition of Ru on itself. The slab was cut from the crystal at rev-vdW-DF2's lattice (a = 2.711, c = 4.276 Å), and is 7.2 Å thick, with its lowest 50% of atoms held. It has narrow (0001) terraces, between steps of both close-packed sorts. In rev-vdW-DF2's tests of this slab with Cl, CO and an adatom, a finer k-mesh than the energies' moved an energy of adsorption by up to 0.01 eV (0.6%), a wider cell (where the site was the same) by 0.01 eV (0.6%), and more held layers by 0.13 eV (7.0%), where the percentages are of those energies' mean size.", "method": "Plane-wave PAW DFT in our DFT code. rev-vdW-DF2 made the structures and vibrations, from starts that learned potentials proposed, and r²SCAN+rVV10, optB88-vdW and RPBE are single points on those structures. optB88-vdW is close kin to rev-vdW-DF2, so their agreement shows little, and RPBE has no dispersion, so it binds large fragments too weakly. A star marks what is adsorbed. Each fragment is alone in its cell on a clean face, where a film that grows is crowded and rough. Energies are electronic, with no zero-point energy unless they say so. The slab is Ru100, with its lowest 50 atoms held, in a cell of 1.69 nm² by 25 Å, with a dipole correction. Its k-mesh is 2×2 shifted for structures and 2×2 shifted for energies, which are extrapolated from a Gaussian smearing of 0.2 eV. Each energy had a search for lower electronic states. rev-vdW-DF2's also tested for a magnet, and the other methods have spin only where it found one. Wavenumbers are with the slab held still, so by the reduced mass the stretch of a bond to one of its atoms is too low, by up to about half where that atom is much the lighter. Reactants and products are each at their lowest found, and apart, from runs that aren't among those timed here. For a metal complex that any cycle doses, a whole silane, H2, O2, O3 and N2O, that is only among the forms in which it lands from the gas. Atoms count as bonded within 1.22 times the sum of their covalent radii plus 0.1 Å, and hollows of different stacking aren't told apart.", "search": "The learned potential PET-MAD began 64 scans, and refined the lowest. Another learned potential climbed from 32 copies of the lowest tops. DFT tried 2 of the lowest paths, and a lower one may exist. Moves between sites and conformers are taken to be faster than the step. One calculator jumped between all these structures, which is the likely cause of any warning on its trajectory's energy.", "known_errors": ["Against 15 barriers of small molecules on Ru, Rh, Ir and NiAl, derived from measurements (three are those of functionals that match molecular beams, one of them RPBE), the mean absolute error was 0.41 eV (46% of the mean size) in rev-vdW-DF2, 0.50 (55%) in r²SCAN+rVV10, 0.35 (39%) in optB88-vdW and 0.16 (18%) in RPBE. On average rev-vdW-DF2 put the 7 from the gas 0.56 eV (77%) too low, the 5 splittings on the surface 0.29 eV (31%) too low and the 3 recombinations 0.28 eV (22%) too high. In rev-vdW-DF2, 29 differences between them of over 0.2 eV (0.87 on average) were 58% off, and 86% had the right sign. So rev-vdW-DF2 missed our pass mark (0.2 eV and 25%, with differences under 50% off and 85% right in sign). RPBE met it. Trends between faces are barely tested. No measured case had a halogen, a precursor or a large ligand, or was on Mo or a silicide.", "In all 26 whole reactions that were checked against tabulated enthalpies (of metal halides, carbonyls and RuO₄), all four methods put the way from the gaseous precursor to the film too far uphill, by a mean 1.6 to 1.9 eV a molecule (47% to 57% of the mean size). Their spread doesn't show this error, and how it's shared among the steps is unknown.", "A random 162 steps were searched again on PET-MAD alone, about three times as hard and from another seed. In rev-vdW-DF2 its top was over 0.1 eV lower (about 14% of a typical barrier) in 24, and that much higher in 11. Only 10 of the lower ones were converged saddles that lead to the products, and those were at most 0.5 eV lower.", "As a test of the program alone, VASP made r²SCAN+rVV10 single points on the same structures for 1099 steps of smaller fragments without spin. Its barriers differed from our DFT code's by a mean 0.004 eV (0.6% of their mean size), and by at most 0.03."], "outcome": "On the lowest proposed path DFT couldn't converge this step's saddle, so the barrier is only an estimate, which may be too high or too low. The top is no stationary point: DFT relaxed it with its reacting coordinates held where PET-MAD's path was highest, and with springs on any other bond within the adsorbate that was about to part. Its distances from the slab were held too, as a first relaxation slid away from that point or was otherwise unsound. ", "reaction_energy_eV": {"rev-vdW-DF2": -0.41, "r²SCAN+rVV10": -0.42, "optB88-vdW": -0.57, "RPBE": -0.87, "range": "0.46 eV, 81% of their mean size (0.16 eV without RPBE)", "signs": "agree"}, "in_rev-vdW-DF2": {"apart": {"Ru(dmpd)2*": "Ru to 5 Ru; C to 1 Ru (×6); H to 1 Ru (×2); C to 2 Ru", "O*": "O to 2 Ru", "Ru(dmpd)*": "Ru to 5 Ru; C to 1 Ru (×3); C to 2 Ru", "CH3C(CH2)CHC(CH2)(CH3)O*": "C to 2 Ru; C to 1 Ru (×3); O to 1 Ru"}, "at_the_top": {"bonds_to_the_slab_Å": {"Ru1–Ru(s)": [2.35, 2.76, 3.06], "C13–Ru(s)": [2.14], "C20–Ru(s)": [2.35], "C30–Ru(s)": [2.17], "C31–Ru(s)": [2.23, 2.24], "O38–Ru(s)": [2.0, 2.09, 2.36]}, "own_bonds_Å": {"C2–C5": 1.35, "C5–C6": 1.51, "C5–C10": 1.46, "C10–C12": 1.38, "C12–C13": 1.46, "C12–C16": 1.5, "Ru1–C20": 2.29, "Ru1–C23": 2.13, "C20–C23": 1.44, "C23–C24": 1.51, "Ru1–C28": 2.13, "C23–C28": 1.44, "C28–C30": 1.49, "C30–C31": 1.45, "C30–C34": 1.51, "Ru1–O38": 1.94}, "bader_charge_e": -1.2, "bader_charges_e": {"Ru1": 0.57, "C2": -0.09, "C5": -0.01, "C6": 0.02, "C10": -0.08, "C12": 0.0, "C13": -0.2, "C16": 0.0, "C20": -0.23, "C23": -0.09, "C24": 0.03, "C28": -0.1, "C30": -0.07, "C31": -0.26, "C34": 0.03, "O38": -0.94}, "work_function_eV": {"clean": 4.87, "with_it": 3.96}, "d_band_centre_of_the_bonded_atoms_when_clean_eV": -1.42, "largest_move_of_a_slab_atom_Å": 0.17}}, "notes": ["Whatever has over nine atoms other than H is in a wider cell than the rest. Each energy is taken against its own cell's clean slab."], "run_times": ["a search for a fragment's poses with the learned potential PET-MAD (137 atoms): 2,494 s on 16 vCPUs (Intel Xeon).", "a search for a step's saddles with the learned potential PET-MAD (138 atoms): 4,812 s on 16 vCPUs (AMD EPYC).", "rev-vdW-DF2 search for a saddle and its ends in our DFT code, with the learned potential PET-MAD choosing the steps (138 atoms): 7,539 s on 16 vCPUs (AMD EPYC).", "rev-vdW-DF2 relaxation of a slab in our DFT code (100 atoms): 60 s on 16 vCPUs (AMD EPYC).", "rev-vdW-DF2 single point on a slab in our DFT code, with a search for lower electronic states, 3 runs (100 to 138 atoms): 44 to 851 s each on 16 vCPUs (AMD EPYC).", "r²SCAN+rVV10 single point on a slab in our DFT code, with a search for lower electronic states, 2 runs (100 to 138 atoms): 226 to 387 s each on 16 vCPUs (AMD EPYC).", "optB88-vdW single point on a slab in our DFT code, with a search for lower electronic states, 2 runs (100 to 138 atoms): 54 to 178 s each on 16 vCPUs (AMD EPYC, Intel Xeon).", "RPBE single point on a slab in our DFT code, with a search for lower electronic states, 2 runs (100 to 138 atoms): 59 to 63 s each on 16 vCPUs (AMD EPYC, Intel Xeon).", "searches for saddles and their ends with a learned potential, and not DFT (138 atoms): 34 s on one shared H100.", "rev-vdW-DF2 relaxation of a held top in our DFT code, with the learned potential PET-MAD choosing the steps (138 atoms): 483 s on 16 vCPUs (Intel Xeon).", "rev-vdW-DF2 force constants of an adsorbate by finite differences in our DFT code, 7 runs (138 atoms): 1,292 to 3,786 s each on 16 vCPUs (AMD EPYC, Intel Xeon)."]}